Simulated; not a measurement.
{"formula": "WC", "space_group": "P-6m2", "property": "sound speeds, the Debye temperature, and rough estimates of the thermal conductivity", "method": {"name": "Christoffel's equation for sound, starting from the crystal as relaxed in PBEsol", "program": "dft", "run_in": "PBEsol", "by_quantity": ["Debye temperature, longitudinal speed of sound, transverse speed of sound: PBEsol, from the elastic constants"], "in_general": "The elastic constants, from strained cells in the ground state's own method, give the speeds and the Debye temperature. Cahill's model gives the conductivity of a glass, and Slack's formula a rough one for the crystal, with no scattering calculated and the anharmonicity guessed from Poisson's ratio. In our test on 51 measured crystals, with r²SCAN's elastic constants, Slack's was typically off by a factor of 2.6, either way. The ground state's own program gives the stresses. Our own scripts fit the elastic constants to them, and apply the published formulas."}, "values": {"longitudinal_sound_speed_of_a_polycrystal_in_km/s": 7.13, "shear_sound_speed_of_a_polycrystal_in_km/s": 4.33, "Debye_mean_of_the_sound_speeds_in_km/s": 4.76, "highest_sound_speed_in_any_direction_in_km/s": 7.91, "lowest_sound_speed_in_any_direction_in_km/s": 3.93, "acoustic_impedance_of_a_polycrystal_in_MRayl": 112.7, "Debye_temperature_from_the_elastic_constants_in_K": 652, "least_lattice_thermal_conductivity_at_300_K_by_Cahill's_model_in_W/(m_K)": 1.44, "lattice_thermal_conductivity_at_300_K_by_Slack's_formula_in_W/(m_K)": null}, "structure": {"cell": {"a": 2.899, "c": 2.827}, "sites": [["W", "1a", 0, 0, 0], ["C", "1d", "1/3", "2/3", 0.5]], "relaxed_in": "PBEsol", "starting_structure": "a measured one from the Crystallography Open Database"}, "notes_on_the_results": {"notes": ["Sound, from the elastic constants by the DFT code's PBEsol: in a polycrystal 7.13 km/s lengthwise and 4.33 in shear, from a bulk modulus of 410 GPa, a shear modulus of 296 GPa and a density of 15.81 g/cm³. Its acoustic impedance is 112.7 MRayl.", "The three waves' speeds in km/s are 6.82, 4.51 and 3.93 along a; 7.91, 4.51 and 4.51 along c. Over all directions they range from 3.93 to 7.91.", "Debye temperature: 652 K, from a mean speed of 4.76 km/s, which is over the single crystal's directions and weights the slowest waves most.", "Cahill's model gives 1.44 W/(m K) at 300 K for the conductivity that its lattice would have as a glass, which is roughly the least that it could have.", "In PBEsol it is a metal, whose electrons carry and scatter heat, so Slack's estimate is left out."]}, "run_times": {"this_calculation": ["PBEsol relaxation in a fixed cell for the elastic constants, 2 runs (2 atoms, 22,736 k-points, 1 step): 18 to 19 s each on 4 vCPUs (Intel Xeon).", "PBEsol relaxation in a fixed cell for the elastic constants, 2 runs (2 atoms, 22,736 k-points, 3 steps): 50 to 63 s each on 16 vCPUs (Intel Xeon).", "Together these used 33 vCPU-minutes."]}}